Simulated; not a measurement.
{"formula": "Y3Mg2Pt3", "space_group": "P6_3/mcm", "property": "Bader charges", "method": {"name": "r²SCAN, with Bader's analysis of the density", "program": "our DFT code", "known_error": "In our tests on over 100 crystals, our DFT code's and VASP's mean charges of an element differed by 0.01 e in the median, and by about 0.3 e at most, in perchlorates, where our DFT code's match a calculation with all the electrons."}, "notes": ["A Bader charge is not an oxidation state: in a salt it's usually smaller, and in an alloy it also counts how the atoms share the space.", "Our own script averages the atoms' charges, and gives any maximum of the density on a bond between two like atoms of a non-metal or metalloid to those atoms.", "Electrons between the atoms, as in an electride, count as an atom's unless the density has a maximum there.", "The values leave out spin–orbit coupling."], "values": {"mean_charges_e": {"Y": 1.61, "Mg": 1.51, "Pt": -2.62}, "mean_basin_volumes_Å3": {"Y": 17.2, "Mg": 6.5, "Pt": 36.4}}, "structure": {"cell": {"a": 8.347, "c": 5.759}, "sites": [["Y", "6g", 0.274, 0, 0.25], ["Mg", "4d", "1/3", "2/3", 0], ["Pt", "6g", 0.6132, 0, 0.25]], "relaxed_in": "r²SCAN", "starting_structure": "a calculated one from the Alexandria database"}, "ground_state": {"method": "r²SCAN", "program": "our DFT code", "energy_above_hull_meV_per_atom": 39, "magnetic_order": "none"}, "run_times": {"this_property": ["Our DFT code, r²SCAN single point with Bader charges (16 atoms, 324 k-points): 72 s on 4 vCPUs (Intel Xeon)."]}}